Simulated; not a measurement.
{"formula": "RbCoOsP2", "space_group": "I-4m2", "property": "relaxed structure and formation energy", "method": {"name": "r²SCAN", "program": "our DFT code", "known_error": "On compounds other than oxides and halides in our tests, it missed measured formation enthalpies by 0.06 eV per atom and volumes by 1.6% on average. Its competing phases and elements may have used any of our builds. Put on one zero, their energies agreed within 0.13 meV per atom in nine of ten, but about one magnetic run in fifty ended in another state."}, "notes": ["A learned potential took the relaxation's first steps, and DFT finished it. No distortion of lower symmetry was looked for, except any that an order of spins or orbitals brings, so the crystal may be unstable against one.", "The values with spin–orbit coupling rest on a further run, with no atom moved. All the others leave it out. In our tests on six compounds, our DFT code and VASP differed by 0.01 eV per atom on average in the coupling's effect on the formation energy.", "The hull is built from a list of measured and predicted phases of these elements, in the same method. Most of those were relaxed by a learned potential and then loosely by DFT, which in a few left the potential's cell as it was.", "In our tests the cohesive energies of 22 transition metals missed by 0.4 eV per atom on average, and a compound carries its elements' errors in proportion.", "The states at the Fermi level are averaged over about 0.1 eV.", "Our list of phases has no other structure of this formula, so none was compared.", "r²SCAN puts the magnetic metals Cr, Fe and Co too low in energy beside many of their compounds, so one that has been made can seem unstable, most of all where that element is among its competing phases. In our tests, the formation energies of CoSb, Co₂P, Zr₂Co, HfCo₂, FeGe, FeSi and Cr₃Si lay about 0.1 to 0.2 eV per atom above measured ones, but those of Pt's alloys with Cr or Fe (CrPt₃, FePt, FePt₃ and Fe₃Pt) lay about as far below."], "values": {"formation_energy_eV_per_atom": -0.568, "energy_above_hull_meV_per_atom": 0, "cohesive_energy_eV_per_atom": 4.64, "band_gap_eV": 0.0, "states_at_fermi_level_per_eV_per_atom": 0.31, "unenhanced_sommerfeld_coefficient_mJ_per_K2_per_mol_of_atoms": 0.74, "density_g_per_cm3": 6.51, "volume_Å3_per_atom": 20.22, "magnetic_order": "none", "formation_energy_with_spin_orbit_eV_per_atom": -0.557, "band_gap_with_spin_orbit_eV": 0.0, "states_at_fermi_level_with_spin_orbit_per_eV_per_atom": 0.32, "dimensions_of_bonding": 3, "is_polar": false, "nearest_neighbours_Å": {"Co–P": 2.27, "Os–P": 2.27, "Rb–P": 3.51}, "neighbours": {"Rb": "8 P at 3.51 Å [RbP₈ cube]", "Co": "4 P at 2.27 Å and 4 Os at 2.70 Å [CoP₄ tetrahedron, angles 107 to 114°]", "Os": "4 P at 2.27 Å and 4 Co at 2.70 Å [OsP₄ tetrahedron, angles 107 to 114°]", "P": "2 Co at 2.27 Å, 2 Os at 2.27 Å and 4 Rb at 3.51 Å"}, "shortest_distances_of_other_pairs_Å": {"Rb–Rb": 3.82, "Co–Co": 3.82, "Os–Os": 3.82, "Rb–Co": 3.96, "Rb–Os": 3.96}, "lowest_mixture_of_other_formulas": [{"formula": "RbCo2P2", "space_group": "I4/mmm", "share_of_atoms": 0.5, "formation_energy_eV_per_atom": -0.573, "structure_is_from": "the Materials Project"}, {"formula": "RbOs2P2", "space_group": "I4/mmm", "share_of_atoms": 0.5, "formation_energy_eV_per_atom": -0.458, "structure_is_by_analogy": true}], "energy_above_that_mixture_meV_per_atom": -53}, "structure": {"cell": {"a": 3.816, "c": 13.883}, "sites": [["Rb", "2a", 0, 0, 0], ["Co", "2c", 0, 0.5, 0.25], ["Os", "2d", 0, 0.5, 0.75], ["P", "4e", 0, 0, 0.3384]], "relaxed_in": "r²SCAN", "before_relaxation": {"source": "a calculated one from the Open Quantum Materials Database", "space_group": "I-4m2", "cell": {"a": 3.844, "c": 13.729}, "sites": [["Rb", "2a", 0, 0, 0], ["Co", "2c", 0, 0.5, 0.25], ["Os", "2d", 0, 0.5, 0.75], ["P", "4e", 0, 0, 0.3398]]}}, "notes_on_the_results": {"notes": ["Through its 4 P, Co shares edges with 4 Os, and corners with 4 Co (Co–P–Co 114°). Through its 4 P, Os shares edges with 4 Co, and corners with 4 Os (Os–P–Os 114°). That count leaves out Rb.", "The formation energy is relative to bcc Rb, ferromagnetic fcc Co (lower in r²SCAN than its usual form), hcp Os and black P (measured enthalpies usually start from red P or else from white P, which lies higher).", "The relaxed crystal is itself among the listed phases, one from OQMD.", "No lower state came from starting with parallel or opposed spins."]}, "run_times": {"relaxation_and_ground_state": ["The learned potential PET-OMat, first guess at the structure, which DFT may not use (5 atoms): 12 s on 4 vCPUs (AMD EPYC).", "Our DFT code, r²SCAN single point, 10 runs: from 9 s (5 atoms, 400 k-points, light settings) to 49 s (10 atoms, 200 k-points, spin-polarised, light settings) on 4 vCPUs (Intel Xeon), summing to 3.3 min.", "Our DFT code, r²SCAN single point (10 atoms, 288 k-points, spin-polarised, light settings): 21 s on 16 vCPUs (Intel Xeon).", "Our DFT code, r²SCAN relaxation (5 atoms, 400 k-points, 5 steps): 28 s on 4 vCPUs (Intel Xeon).", "Our DFT code, r²SCAN single point with band energies (5 atoms, 400 k-points, bands at 210 k-points): 27 s on 4 vCPUs (Intel Xeon).", "Our DFT code, r²SCAN single point with density of states (5 atoms, 243 k-points, 1,944-point k-mesh for the density of states): 16 s on 4 vCPUs (Intel Xeon).", "Our DFT code, r²SCAN+SOC single point with density of states (5 atoms, 243 k-points, 1,944-point k-mesh for the density of states): 16 s on 16 vCPUs (Intel Xeon).", "Together these used 29 vCPU-minutes."]}}